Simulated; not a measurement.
{"formula": "Ca2NbMoO6", "space_group": "C2/m", "property": "surface energy and band edges", "of": {"face": "(0 0 1)", "terminations": ["O, with Mo at 0.70 Å beneath it as cut", "Ca, with 2 O at 0.21 Å beneath it as cut"]}, "method": {"name": "r²SCAN+U (U = 2.7 eV on Mo) on a slab", "program": "dft"}, "notes": ["The cut breaks 11.1 Ca–O (2.32 to 2.90 Å), 7.4 Mo–O (2.09 Å) and 3.7 Nb–O (1.99 Å) bonds per nm², for the two new faces together.", "The slab's two sides differ, so its energy and stress are their means, and any pair of numbers is in the order of the terminations.", "With a U, the d or f electrons at a face may have several states, and no other was sought.", "The slab is bare and stoichiometric. A learned potential (PET-OMat) chose its cut.", "The remaining notes are on the crystal's structure and ground state.", "A non-collinear magnetic order, of which none was calculated, may be lower.", "The gap in r²SCAN+U may be too narrow, but a U on Mo or W can also open a gap in a crystal that is really a metal.", "r²SCAN+U can choose the wrong magnetic order, or give one to a crystal that really has none."], "caution": "Some of these results are doubtful; see the notes after them.", "values": {"mean_surface_energy_J_per_m2": null, "ionisation_energy_eV": null, "electron_affinity_eV": null}, "structure": {"cell": {"a": 9.619, "b": 5.617, "c": 5.599, "beta": 125.11}, "sites": [["Ca", "4i", 0.2505, 0, 0.772], ["Nb", "2a", 0, 0, 0], ["Mo", "2d", 0, 0.5, 0.5], ["O", "4i", 0.2403, 0, 0.3474], ["O", "8j", 0.0598, 0.2451, 0.8186]], "relaxed_in": "r²SCAN+U (U = 2.7 eV on Mo)", "starting_structure": "a calculated one from the Alexandria database", "slab": {"atoms": 100, "thickness_A": 22.9, "surface_cell": {"a": 5.57, "b": 9.7, "gamma": 89.4}}}, "ground_state": {"method": "r²SCAN+U", "program": "dft", "energy_above_hull_meV_per_atom": 0, "magnetic_order": "antiferromagnetic"}, "notes_on_the_results": {"notes": ["As cut, the slab has an electric field inside, from a polar cut or from charge that passes between its sides, and it wasn't relaxed. Another termination of this face needn't have one. Such a field tilts a slab's levels, and makes its energy depend on its thickness. So its figures are unreliable, and none is given as a value."], "on_the_method": {"known_error": "None applies, since it gives no value."}}, "run_times": {"this_property": ["The learned potential PET-OMat, first guess at the structure, which DFT may not use (20 atoms): 7 s on 4 vCPUs (AMD EPYC).", "The learned potential PET-OMat, screening and relaxations of candidate slabs, 4 runs: from 87 s (at most 96 atoms, 1 face) to 7.5 min (at most 200 atoms, 3 faces) on 16 vCPUs (AMD EPYC), summing to 17 min.", "r²SCAN+U single point, 14 runs (spin-polarised): from 19 s (20 atoms, 4×4×4 k-mesh) to 11 min (100 atoms, 12 k-points, cell with vacuum) on 16 vCPUs, summing to 35 min.", "r²SCAN+U single point (100 atoms, 60 k-points, spin-polarised, cell with vacuum): 34 min on 32 vCPUs (Intel Xeon).", "r²SCAN+U relaxation in a fixed cell, 5 runs (spin-polarised, cell with vacuum): from 97 s (40 atoms, 9 k-points, 6 steps) to 9.8 min (100 atoms, 9 k-points, 9 steps) on 16 vCPUs (Intel Xeon), summing to 25 min.", "r²SCAN+U single point with band energies, 3 runs (spin-polarised): from 13 s (20 atoms, 36 k-points, bands at 1 k-point) to 8.6 min (100 atoms, 9 k-points, bands at 20 k-points, cell with vacuum) on 16 vCPUs (Intel Xeon), summing to 13 min.", "HSE06 single point with band energies (20 atoms, 36 k-points, bands at 4 k-points, spin-polarised): 83 s on 16 vCPUs (Intel Xeon).", "PBEsol+U single point (20 atoms, 12 k-points, spin-polarised): 11 s on 4 vCPUs (AMD EPYC).", "HSE06 single point (20 atoms, 36 k-points, spin-polarised): 3.5 min on 16 vCPUs (AMD EPYC).", "HSE06 single point, 2 runs (spin-polarised, cell with vacuum): 3.0 min (40 atoms, 9 k-points) and 3.5 min (60 atoms, 4 k-points) on 16 vCPUs (Intel Xeon).", "Together these used 45 vCPU-hours.", "These runs were for 4 cuts of its faces together."]}}